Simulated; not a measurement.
{"formula": "Cd4SiS6", "space_group": "Cc", "property": "Bader charges", "method": {"name": "r²SCAN, with Bader's analysis of the density", "program": "our DFT code", "known_error": "In our tests on over 100 crystals, our DFT code's and VASP's mean charges of an element differed by 0.01 e in the median, and by about 0.3 e at most, in perchlorates, where our DFT code's match a calculation with all the electrons."}, "notes": ["Sites are numbered by element in the order of the structure's list, and are given only where an element's atoms differ by 0.05 e or more.", "A Bader charge is not an oxidation state: in a salt it's usually smaller, and in an alloy it also counts how the atoms share the space.", "Our own script averages the atoms' charges, and gives any maximum of the density on a bond between two like atoms of a non-metal or metalloid to those atoms.", "The remaining notes are on the crystal's structure and ground state.", "The gap in r²SCAN is typically 20 to 30% too narrow, by our tests."], "values": {"mean_charges_e": {"Cd": 0.97, "Si": 2.72, "S": -1.1}, "charges_of_unlike_sites_e": {"S1": -1.17, "S2": -1.22, "S3": -1.2, "S4": -0.91, "S5": -1.21, "S6": -0.91}, "mean_basin_volumes_Å3": {"Cd": 19.4, "Si": 5.4, "S": 29.1}}, "structure": {"cell": {"a": 12.432, "b": 7.097, "c": 12.457, "beta": 110.54}, "sites": [["Cd", "4a", 0, 0.0774, 0], ["Cd", "4a", 0.1319, 0.3023, 0.3446], ["Cd", "4a", 0.3167, 0.3879, 0.6926], ["Cd", "4a", 0.3441, 0.1056, 0.0043], ["Si", "4a", 0.0674, 0.23, 0.7549], ["S", "4a", 0.1116, 0.4719, 0.6768], ["S", "4a", 0.1373, 0.0131, 0.2068], ["S", "4a", 0.1405, 0.2703, 0.9354], ["S", "4a", 0.3222, 0.2485, 0.507], ["S", "4a", 0.3863, 0.2617, 0.2031], ["S", "4a", 0.4485, 0.2707, 0.8862]], "relaxed_in": "r²SCAN", "starting_structure": "a measured one from the Crystallography Open Database"}, "ground_state": {"method": "r²SCAN", "program": "our DFT code", "energy_above_hull_meV_per_atom": 0, "magnetic_order": "none"}, "run_times": {"this_property": ["Our DFT code, r²SCAN single point with Bader charges (22 atoms, 81 k-points): 28 s on 16 vCPUs (AMD EPYC)."]}}